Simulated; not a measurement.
{"material": "amorphous SiO₂/largely crystalline HfO₂ with an oxide layer of 75% Sc and 25% Al", "family": "dipole layers between amorphous silica and largely crystalline hafnia", "design": {"dopant": "Sc", "codopant": "Al", "share": 25}, "added_cations_1e14_per_cm2": {"Al": 1.81, "Sc": 5.44}, "method": "Learned potentials made this structure. NEP89 quenched the two films, and PET-MAD relaxed them, and then, with every mass set to 25 u, melted the middle of the stack at 5000 K, held it at 3200 K for 4.5 ps, cooled it to 1400 K in 9 ps and then to 100 K, and relaxed it. r²SCAN at 500 eV (PAW, Γ point, dipole correction) then relaxed it for up to 12 steps, towards 0.12 eV/Å. Atoms tagged 0 stayed where the potentials put them, and those tagged 2 moved as one body. The undoped stacks' and crystalline oxides' values were calculated beforehand in the DFT code, with the same PAW files. A threshold shift is the vacuum step of a blank, which is the same stack with a layer of HfO₂, less this stack's.", "check_against_measurements": "This method missed its check: for six elements, differences between mean shifts were 0.32 V off, where 0.25 was allowed and predicting no change gives 0.44. That supports a large change's direction, and not its size. The other quantities are unchecked. Measured with Al alone, in other stacks: +40 mV for each 10¹⁴/cm² (Suarez-Segovia et al., IEEE Electron Device Letters), and +0.12 V for 0.56 nm of its oxide (Zheng et al., IEEE Transactions on Electron Devices, 2022). Measured with Sc alone, in other stacks: −0.05 V for a whole film of its oxide, with fixed charge taken out (Adachi et al., ECS Transactions 11(4), 157, 2007).", "limits": "There is no silicon channel, gate metal or fixed charge, and the layer was put at the interface by hand. The potentials have no explicit long-range electrostatics. PET-MAD's energies favour large dipoles more than r²SCAN's do, so it probably exaggerates differences between layers. The slab's free faces can set its gap. The melt's height is fixed by an assumed volume for each oxide, which the added thickness mostly repeats.", "note": "This is one small glass. Its step scatters from glass to glass by 0.6 to 1.2 V, depending on the layer, so only the mean of many is a prediction. A state's shares are as the DFT code divides it among the atoms, and another division would give other shares.", "zero_of_the_shifts": "The blank only adds HfO₂ to HfO₂, which should shift nothing, yet its vacuum step lies 0.26 ± 0.05 V from that of the stack with no layer, for an unknown cause. So the zero of these shifts is unsure by about that much, and those from the blank were mostly more negative than the measured ones. This layer's mean shift is negative from the blank and positive from the stack with no layer, so the calculation doesn't show which way it moves a threshold.", "threshold_shift_of_all_cells_V": {"mean": -0.063, "standard_error": 0.067, "cells": 127, "mean_from_the_stack_with_no_layer": 0.198}, "r2SCAN": {"vacuum_step_hafnia_less_silica_eV": -1.641, "slab_gap_eV": 4.148, "highest_filled_state_shares": {"O": 0.95, "Si": 0.03, "Hf": 0.01, "Al": 0.0, "Sc": 0.01}, "lowest_empty_state_shares": {"O": 0.39, "Si": 0.0, "Hf": 0.61, "Al": 0.0, "Sc": 0.0}, "threshold_shift_V": 0.259, "largest_force_left_eV_per_angstrom": 0.065, "dopants": {"Al": {"effective_coordination_number": 3.72, "oxygen_bond_angstrom": 1.76, "share_of_its_oxygens_on_Si": 0.62, "share_of_its_oxygens_on_Hf": 0.25}, "Sc": {"effective_coordination_number": 4.7, "oxygen_bond_angstrom": 2.05, "share_of_its_oxygens_on_Si": 0.54, "share_of_its_oxygens_on_Hf": 0.5}}, "Si_O_Si_bridges": 40, "oxygens_on_one_Si": 16, "O_O_bonds": 0}, "structure_from_the_learned_potentials": {"cell_angstrom": [10.5, 10.5, 29.0], "elements": "O O O O O O O O Si O Si O O O Si O Si O O Si O Si O O Si Si Si O O O Si O O O Si O Si O O O Si O O O O O O O O Si Si Si Si O Si O O O O Si O O Si O Si O Si O O O Si Si Hf O O Hf Hf O O O O Hf O O O O O Hf O Hf O O O O Hf O O Hf O Hf O Hf O O O O O O Hf O O O O Hf Hf Hf O Hf O O Hf O O O Hf O Hf O O O Hf Hf O O Hf O Hf O O O Hf O Hf O O O Al O O Sc Sc O Sc O O Sc O O Sc O O Al Sc O", "tags": "00101010110110110010100000011110010101010110100010100010111100111010101121212222121221211112112121121212221122221211212211212212212211211112121111111111111111111111", "positions_angstrom": [[5.346, 7.885, 5.711], [6.791, 5.822, 6.112], [8.821, 9.226, 14.917], [0.037, 2.566, 6.927], [6.48, 7.714, 9.905], [3.437, 4.273, 8.346], [6.181, 9.194, 11.949], [1.665, 0.792, 5.959], [2.454, 8.408, 13.463], [6.868, 0.861, 10.71], [1.586, 2.216, 6.721], [7.438, 4.937, 10.358], [2.013, 8.222, 11.886], [2.336, 8.826, 7.457], [8.057, 0.34, 9.716], [1.176, 4.8, 12.306], [7.77, 0.373, 6.56], [4.191, 5.452, 6.087], [6.185, 3.183, 11.699], [1.474, 7.513, 7.934], [4.709, 0.996, 12.126], [8.383, 5.905, 6.381], [7.542, 0.557, 8.155], [5.347, 9.317, 7.907], [9.937, 8.491, 6.171], [5.214, 8.133, 9.022], [2.143, 9.734, 6.096], [7.67, 4.788, 13.29], [1.33, 9.394, 14.17], [3.923, 8.438, 9.946], [10.375, 1.187, 11.366], [5.153, 6.782, 8.107], [8.458, 3.424, 8.246], [3.846, 3.33, 12.696], [2.932, 2.97, 9.161], [5.656, 4.344, 16.59], [5.375, 6.476, 6.51], [6.455, 7.16, 14.98], [8.534, 5.994, 8.006], [3.344, 6.112, 11.027], [9.028, 3.075, 6.748], [9.267, 2.851, 14.14], [9.947, 4.839, 9.981], [8.937, 9.77, 6.261], [2.671, 6.944, 14.102], [9.098, 7.178, 5.634], [3.725, 9.862, 5.655], [1.899, 6.135, 7.154], [9.483, 1.078, 9.992], [8.52, 4.809, 9.117], [7.317, 8.37, 11.108], [2.922, 4.879, 6.915], [5.168, 9.394, 6.279], [10.449, 7.977, 7.626], [5.842, 2.785, 16.317], [0.84, 8.941, 5.392], [8.35, 9.325, 10.286], [1.718, 3.514, 10.058], [10.338, 2.832, 11.706], [0.535, 4.112, 10.943], [6.382, 10.398, 5.846], [2.355, 1.893, 8.107], [2.743, 7.522, 10.607], [4.144, 2.494, 10.096], [8.113, 3.843, 14.678], [8.192, 1.866, 6.052], [4.718, 2.54, 11.586], [2.261, 3.598, 6.123], [1.582, 7.309, 9.508], [8.988, 4.465, 5.897], [6.236, 0.286, 12.131], [6.755, 4.67, 11.806], [3.9, 2.453, 23.183], [7.9, 7.334, 12.188], [2.611, 4.206, 23.553], [0.161, 9.249, 15.835], [1.235, 4.205, 22.083], [0.112, 9.456, 21.786], [7.892, 5.948, 21.592], [7.887, 9.45, 21.592], [3.494, 6.496, 17.033], [3.897, 9.453, 23.184], [4.55, 2.142, 15.603], [5.366, 5.954, 21.785], [5.051, 7.703, 23.604], [6.832, 4.085, 19.908], [2.639, 9.454, 21.6], [3.353, 5.998, 18.994], [0.649, 4.392, 15.49], [7.267, 6.032, 19.322], [5.286, 6.118, 18.825], [7.857, 7.702, 23.544], [3.483, 0.989, 18.768], [1.03, 2.607, 17.897], [1.234, 7.706, 22.085], [6.855, 7.908, 19.978], [2.606, 0.704, 23.554], [2.31, 9.55, 19.321], [1.786, 7.532, 19.78], [3.902, 5.953, 23.181], [8.919, 9.198, 17.589], [6.486, 4.205, 22.078], [6.469, 0.556, 19.873], [10.297, 7.706, 23.608], [5.053, 4.204, 23.605], [2.609, 7.706, 23.556], [8.534, 4.824, 15.837], [1.109, 4.272, 20.074], [9.145, 9.453, 23.176], [2.642, 5.957, 21.599], [0.115, 2.456, 21.787], [5.361, 9.456, 21.788], [1.232, 5.587, 17.858], [9.147, 2.455, 23.176], [5.205, 0.072, 18.381], [10.35, 1.015, 17.997], [5.048, 0.705, 23.607], [2.351, 2.602, 19.4], [7.855, 0.706, 23.541], [10.296, 0.704, 23.605], [7.513, 8.509, 16.258], [9.6, 7.68, 19.922], [7.858, 4.207, 23.554], [4.108, 8.963, 18.851], [6.478, 0.705, 22.075], [7.889, 2.462, 21.592], [8.43, 9.164, 19.579], [0.118, 5.956, 21.792], [10.3, 4.203, 23.607], [1.239, 0.738, 19.942], [1.232, 0.705, 22.083], [9.147, 5.952, 23.178], [1.138, 9.798, 17.672], [7.286, 6.912, 17.474], [6.481, 7.705, 22.075], [9.725, 0.511, 12.66], [1.891, 5.939, 15.874], [0.509, 7.34, 15.911], [3.56, 4.08, 19.018], [2.64, 2.451, 21.601], [0.213, 6.048, 19.514], [5.363, 2.456, 21.787], [7.579, 2.28, 19.319], [9.009, 0.656, 19.518], [8.907, 2.603, 17.892], [3.108, 4.592, 14.749], [3.498, 2.928, 14.502], [6.108, 9.696, 16.851], [7.061, 2.706, 15.212], [8.726, 0.79, 14.283], [2.545, 0.446, 12.858], [3.686, 9.421, 13.417], [9.968, 4.187, 17.138], [5.661, 5.742, 12.404], [1.43, 0.77, 11.279], [3.276, 5.376, 12.782], [9.099, 5.24, 18.716], [6.963, 0.675, 13.466], [0.647, 3.388, 13.789], [10.056, 0.769, 16.026], [6.173, 1.971, 17.719], [6.889, 6.62, 13.411], [5.497, 6.207, 16.699], [2.076, 1.974, 14.087]]}, "structure_after_r2SCAN": {"cell_angstrom": [10.5, 10.5, 29.0], "elements": "O O O O O O O O Si O Si O O O Si O Si O O Si O Si O O Si Si Si O O O Si O O O Si O Si O O O Si O O O O O O O O Si Si Si Si O Si O O O O Si O O Si O Si O Si O O O Si Si Hf O O Hf Hf O O O O Hf O O O O O Hf O Hf O O O O Hf O O Hf O Hf O Hf O O O O O O Hf O O O O Hf Hf Hf O Hf O O Hf O O O Hf O Hf O O O Hf Hf O O Hf O Hf O O O Hf O Hf O O O Al O O Sc Sc O Sc O O Sc O O Sc O O Al Sc O", "tags": "00101010110110110010100000011110010101010110100010100010111100111010101121212222121221211112112121121212221122221211212211212212212211211112121111111111111111111111", "positions_angstrom": [[5.346, 7.885, 5.711], [6.791, 5.822, 6.112], [8.787, 9.241, 14.708], [0.037, 2.566, 6.927], [6.499, 7.717, 9.869], [3.437, 4.273, 8.346], [6.221, 9.169, 11.914], [1.665, 0.792, 5.959], [2.487, 8.456, 13.425], [6.912, 0.847, 10.694], [1.586, 2.216, 6.721], [7.406, 4.922, 10.304], [2.056, 8.386, 11.838], [2.336, 8.826, 7.457], [8.091, 0.331, 9.687], [1.166, 4.808, 12.265], [7.77, 0.373, 6.56], [4.191, 5.452, 6.087], [6.184, 3.148, 11.668], [1.474, 7.513, 7.934], [4.705, 0.955, 12.043], [8.383, 5.905, 6.381], [7.542, 0.557, 8.155], [5.347, 9.317, 7.907], [9.937, 8.491, 6.171], [5.214, 8.133, 9.022], [2.143, 9.734, 6.096], [7.647, 4.816, 13.176], [1.349, 9.444, 14.096], [3.936, 8.487, 9.933], [10.41, 1.206, 11.266], [5.153, 6.782, 8.107], [8.458, 3.424, 8.246], [3.829, 3.3, 12.63], [2.932, 2.97, 9.161], [5.557, 4.458, 16.375], [5.375, 6.476, 6.51], [6.352, 7.229, 14.8], [8.534, 5.994, 8.006], [3.31, 6.188, 11.009], [9.028, 3.075, 6.748], [9.204, 2.87, 14.017], [9.944, 4.883, 9.964], [8.937, 9.77, 6.261], [2.656, 6.956, 13.977], [9.098, 7.178, 5.634], [3.725, 9.862, 5.655], [1.899, 6.135, 7.154], [9.524, 1.068, 9.897], [8.52, 4.809, 9.117], [7.359, 8.363, 11.054], [2.922, 4.879, 6.915], [5.168, 9.394, 6.279], [10.449, 7.977, 7.626], [5.768, 2.898, 16.151], [0.84, 8.941, 5.392], [8.39, 9.317, 10.241], [1.73, 3.543, 10.045], [10.317, 2.845, 11.612], [0.532, 4.141, 10.902], [6.382, 10.398, 5.846], [2.355, 1.893, 8.107], [2.737, 7.605, 10.586], [4.159, 2.477, 10.054], [8.069, 3.882, 14.547], [8.192, 1.866, 6.052], [4.719, 2.506, 11.543], [2.261, 3.598, 6.123], [1.569, 7.351, 9.51], [8.988, 4.465, 5.897], [6.236, 0.261, 12.084], [6.72, 4.646, 11.735], [3.82, 2.571, 22.939], [7.932, 7.306, 12.111], [2.531, 4.324, 23.309], [0.091, 9.262, 15.689], [1.154, 4.323, 21.839], [0.032, 9.573, 21.543], [7.812, 6.066, 21.349], [7.807, 9.568, 21.348], [3.384, 6.605, 16.87], [3.817, 9.571, 22.94], [4.485, 2.158, 15.518], [5.285, 6.072, 21.542], [4.971, 7.821, 23.36], [6.755, 4.192, 19.678], [2.558, 9.571, 21.357], [3.258, 6.1, 18.824], [0.596, 4.42, 15.326], [7.171, 6.133, 19.092], [5.186, 6.22, 18.622], [7.776, 7.82, 23.301], [3.394, 1.107, 18.548], [0.968, 2.688, 17.651], [1.154, 7.824, 21.841], [6.748, 8.013, 19.748], [2.526, 0.821, 23.311], [2.265, 9.674, 19.099], [1.699, 7.666, 19.554], [3.822, 6.071, 22.937], [8.87, 9.235, 17.355], [6.406, 4.323, 21.834], [6.378, 0.655, 19.64], [10.217, 7.824, 23.364], [4.973, 4.322, 23.362], [2.528, 7.824, 23.313], [8.492, 4.879, 15.687], [1.016, 4.378, 19.836], [9.065, 9.571, 22.932], [2.562, 6.075, 21.356], [0.035, 2.574, 21.543], [5.281, 9.574, 21.544], [1.126, 5.671, 17.659], [9.067, 2.572, 22.933], [5.125, 0.214, 18.13], [10.288, 1.094, 17.796], [4.968, 0.823, 23.364], [2.265, 2.722, 19.159], [7.775, 0.824, 23.297], [10.215, 0.822, 23.361], [7.434, 8.588, 16.022], [9.496, 7.802, 19.709], [7.778, 4.325, 23.31], [4.056, 9.094, 18.608], [6.398, 0.823, 21.832], [7.809, 2.58, 21.349], [8.308, 9.259, 19.327], [0.038, 6.074, 21.548], [10.22, 4.321, 23.363], [1.146, 0.858, 19.7], [1.152, 0.823, 21.839], [9.067, 6.07, 22.935], [1.068, 9.858, 17.482], [7.19, 7.007, 17.258], [6.401, 7.823, 21.831], [9.745, 0.519, 12.543], [1.818, 5.979, 15.702], [0.414, 7.354, 15.684], [3.48, 4.186, 18.785], [2.56, 2.569, 21.357], [0.112, 6.177, 19.3], [5.282, 2.574, 21.544], [7.517, 2.382, 19.112], [8.916, 0.726, 19.285], [8.861, 2.69, 17.708], [3.082, 4.602, 14.663], [3.433, 2.935, 14.418], [6.092, 9.822, 16.65], [6.966, 2.797, 15.044], [8.711, 0.806, 14.144], [2.558, 0.435, 12.777], [3.734, 9.444, 13.458], [9.927, 4.27, 16.981], [5.621, 5.721, 12.305], [1.473, 0.834, 11.187], [3.273, 5.36, 12.708], [9.015, 5.35, 18.52], [6.908, 0.68, 13.436], [0.598, 3.36, 13.685], [10.0, 0.81, 15.838], [6.13, 2.108, 17.547], [6.857, 6.621, 13.283], [5.372, 6.326, 16.508], [2.038, 1.967, 13.986]]}, "run_times": ["melt and quench of 2 cells with the learned potential PET-MAD, 64 runs (164 atoms): 2,057 to 5,938 s each on 4 vCPUs (AMD EPYC, Intel Xeon).", "r²SCAN relaxation, 128 runs (164 atoms): 103 to 852 s each on 16 vCPUs (AMD EPYC, Intel Xeon).", "HSE06 single point, 4 runs (164 atoms): 403 to 654 s each on 16 vCPUs (AMD EPYC)."]}